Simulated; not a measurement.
{"formula": "Na8HfP4", "space_group": "Fd-3m", "property": "band gap under pressure", "method": {"name": "r²SCAN, from cells of slightly less and more volume with the shape and atoms relaxed, at 0 K", "program": "dft", "known_error": "In our tests of r²SCAN on nine mostly stiff crystals without moments, the gap's dE/d ln V was on average 1.0 eV from the measured one and its dE/dP 7 meV per GPa, though a soft crystal's error per GPa can be many times that."}, "notes": ["The slopes leave out spin–orbit coupling, which can change them.", "The remaining notes are on the crystal's structure and ground state.", "The gap in r²SCAN is typically 20 to 30% too narrow, by our tests."], "values": {"gap_slope_with_pressure_meV_per_GPa": 126, "gap_slope_with_log_volume_eV": -3.71, "least_direct_gap_slope_with_log_volume_eV": -3.71, "hydrostatic_bulk_modulus_GPa": 29.4}, "structure": {"origin_choice": 2, "cell": {"a": 13.573}, "sites": [["Na", "16c", 0, 0, 0], ["Na", "48f", 0.4047, 0.125, 0.125], ["Hf", "8a", 0.125, 0.125, 0.125], ["P", "32e", 0.2316, 0.2316, 0.2316]], "relaxed_in": "r²SCAN", "starting_structure": "a guess, made by putting other elements into another crystal's structure, and relaxing or resizing it with learned potentials"}, "ground_state": {"method": "r²SCAN", "program": "dft", "energy_above_hull_meV_per_atom": 0, "band_gap_eV": 1.91, "band_gap_with_spin_orbit_eV": 1.9, "magnetic_order": "none"}, "notes_on_the_results": {"notes": ["With 2% less and more volume (steps of 0.02 in ln V), and the shape and atoms relaxed, the pressure changes by +0.61 and −0.56 GPa, which is a bulk modulus of 29.4 GPa.", "The r²SCAN gap changes by +75 meV when squeezed and by −74 meV when stretched, so dE/d ln V is −3.71 eV and dE/dP is 126.4 meV per GPa.", "The gap stays direct, so the least direct gap has nearly the same slope."]}, "run_times": {"this_property": ["r²SCAN relaxation in a fixed cell, 3 runs (26 atoms, 4×4×4 k-mesh): from 12 s (3 steps) to 24 s (4 steps) on 16 vCPUs (Intel Xeon), summing to 57 s.", "r²SCAN single point with band energies, 3 runs (26 atoms, 16 k-points, bands at 16 k-points): 5 to 8 s each on 16 vCPUs, summing to 20 s.", "Together these used 21 vCPU-minutes."]}}